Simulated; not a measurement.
{"formula": "Ta5Mn4Ru", "space_group": "P4/mmm", "property": "orbital make-up of the electronic states", "method": {"name": "r²SCAN, with Löwdin's projections of the states", "program": "our DFT code", "known_error": "In our tests on 61 crystals, our DFT code and VASP agreed within 0.05 eV on a centre and 1 point on a share nine times in ten, but another choice of orbitals often changes a share by 10 to 60% of itself, and typically moves a centre by 0.1 eV, or by 0.3 for an early metal's d and 0.7 for a metal's p."}, "notes": ["Our DFT code projects the states on free atoms' orbitals, made orthogonal by Löwdin's method, and our own script averages over energy, so counts and shares are approximate.", "A shell's centre is the mean energy of the middle 80% of its filled states, over all its element's atoms, and its marks are the means around their 10% and 90% points. Its count includes its share of the bonds, so a formally empty shell has one too.", "Energies are from the Fermi level, and states are counted down to −12 eV, or −17 for Ta 5d. A shell may have gaps between its marks, so its centre is a mean and needn't be a level. Weight in a distant band can pull a mark far out, and the centre too.", "Densities of states are of both spins, and are converged to about 5%, except beside narrow peaks and in dips. Those at the Fermi level are averaged over about 0.1 eV, so beside a steep edge they take in its tail.", "The rest of the states lies in shells that aren't named, such as most elements' outer s, or in no orbital, as between the atoms. Most metals' empty p shells aren't projected on, so their neighbours' counts and shares take in part of that weight.", "These states are calculated without spin–orbit coupling, which would split Ta 5d."], "structure": {"cell": {"a": 3.064, "c": 15.372}, "sites": [["Ta", "1a", 0, 0, 0], ["Ta", "2g", 0, 0, 0.1966], ["Ta", "2g", 0, 0, 0.3929], ["Mn", "2h", 0.5, 0.5, 0.099], ["Mn", "2h", 0.5, 0.5, 0.2977], ["Ru", "1d", 0.5, 0.5, 0.5]], "relaxed_in": "r²SCAN", "starting_structure": "a calculated one from the Open Quantum Materials Database"}, "values": {"filled_shells": {"Ta 5d": {"electrons_per_atom": 3.9, "centre_eV": -3.21, "lower_mark_eV": -5.2, "upper_mark_eV": -1.5}, "Mn 3d": {"electrons_per_atom": 6.0, "centre_eV": -2.19, "lower_mark_eV": -4.0, "upper_mark_eV": -1.1}, "Ru 4d": {"electrons_per_atom": 7.3, "centre_eV": -3.77, "lower_mark_eV": -5.6, "upper_mark_eV": -1.9}}, "states_at_the_fermi_level_per_eV_per_atom": 0.28, "mean_states_per_eV_per_atom_in_ranges_from_the_fermi_level": {"−1.5 to 0 eV": 0.61, "−0.3 to 0 eV": 0.25, "0 to 0.3 eV": 0.32, "0 to 1.5 eV": 1.31}, "shares_at_the_fermi_level_percent": {"Ta 5d": 44, "Mn 3d": 31, "Ru 4d": 11, "the rest": 14}, "states_at_the_fermi_level_per_eV_per_atom_of_its_element": {"Ta 5d": 0.24, "Mn 3d": 0.22, "Ru 4d": 0.3}}, "ground_state": {"method": "r²SCAN", "program": "our DFT code", "energy_above_hull_meV_per_atom": 2, "magnetic_order": "none"}, "notes_on_the_results": {"notes": ["Within 1.5 eV of the Fermi level the density of states, per eV and atom and averaged over about 0.1 eV, is highest (2.14) at +1.00 eV. Within 1.5 eV of the Fermi level it is lowest (0.22) at −0.55 eV."]}, "run_times": {"this_property": ["Our DFT code, r²SCAN single point with density of states (10 atoms, 432 k-points, 2,205-point k-mesh for the density of states): 18 s on 16 vCPUs (AMD EPYC)."]}}